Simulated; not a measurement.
{"formula": "CaIn2Se4", "space_group": "Cmcm", "property": "band gap", "method": {"name": "HSE06, without phonons or spin–orbit coupling, but for the values that name the coupling", "program": "dft", "known_error": "In our tests on 27 semiconductors to which it gave under 1 eV, HSE06 missed the measured gap by 0.2 eV on average."}, "notes": ["HSE06's band edges were sought on its k-mesh, at points where the ground state's bands lie at or near their edges, and where its own levels pointed to a narrower gap. So a place that symmetry doesn't fix is usually taken from those bands, and is only rough.", "Coordinates of k are in the reciprocal axes of the conventional cell."], "values": {"band_gap_eV": 0.84, "gap_type": "indirect", "valence_top_at": "near k = (0.19, 0, 0)", "conduction_bottom_at": "zone-boundary point k = (0.5, 0.5, 0)", "least_direct_gap_eV": 1.09, "least_direct_gap_at": "Γ", "band_gap_with_spin_orbit_eV": 0.81}, "structure": {"cell": {"a": 4.023, "b": 13.248, "c": 12.947}, "sites": [["Ca", "4c", 0, 0.1056, 0.25], ["In", "8f", 0, 0.3616, 0.0682], ["Se", "4a", 0, 0, 0], ["Se", "4c", 0, 0.4504, 0.25], ["Se", "8f", 0, 0.2783, 0.6175]], "relaxed_in": "r²SCAN+rVV10", "starting_structure": "a calculated one from the Alexandria database"}, "ground_state": {"method": "r²SCAN+rVV10", "program": "dft", "energy_above_hull_meV_per_atom": 34, "band_gap_eV": 0.52, "magnetic_order": "none"}, "notes_on_the_results": {"notes": ["The gap with spin–orbit coupling is HSE06's, less the 0.03 eV that the coupling takes from the gap in r²SCAN on this structure.", "The remaining notes are on the crystal's structure and ground state.", "Another structure of this formula, one built by analogy with a form of CaAl₂Se₄, in space group Cccm, lies 10 meV per atom below the crystal."]}, "run_times": {"this_property": ["HSE06 single point with band energies (14 atoms, 81 k-points, bands at 8 k-points): 2.0 min on 16 vCPUs (Intel Xeon).", "r²SCAN single point, 2 runs (14 atoms): 12 s (24 k-points) and 22 s (108 k-points) on 4 vCPUs (Intel Xeon).", "r²SCAN single point with band energies, 2 runs (14 atoms, 80 k-points): 10 s (bands at 36 k-points) and 19 s (bands at 86 k-points) on 16 vCPUs (AMD EPYC).", "r²SCAN+SOC single point with band energies (14 atoms, 81 k-points, with a search for the band edges over many further k-points): 33 s on 16 vCPUs (Intel Xeon).", "Together these used 51 vCPU-minutes.", "Of these, the runs added for a study of the band edges with spin–orbit coupling (methods run: r²SCAN, r²SCAN+SOC) used 19 vCPU-minutes.", "A calculation may also rest on runs that weren't added for it."]}}